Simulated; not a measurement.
{"formula": "SrTi(PO4)2", "space_group": "C2/c", "property": "surface energy and band edges", "of": {"face": "(3 1 1)", "termination": "half a plane of O, with half a plane of O at 0.19 Å and O at 0.52 Å beneath it as cut"}, "method": {"name": "r²SCAN on a slab, with HSE06 for the band edges that are marked so", "program": "dft", "known_error": "In our tests on ten faces, ionisation energies were on average 0.4 eV off in HSE06 and 0.8 in r²SCAN, and up to 1.1 and 1.7 too low (MgO), and seven faces' affinities 0.3 and 0.4 eV off on average, and up to 0.9 and 1.2; the surface energy is untested."}, "notes": ["The band edges are the crystal's own, and leave out the face's states in the gap.", "The cut isn't flat, but goes round some atoms.", "The cut breaks 9.2 Sr–O (2.63 to 2.70 Å) and 3.7 Ti–O (1.97 to 1.99 Å) bonds per nm², for the two new faces together.", "The slab is bare and stoichiometric. A learned potential (PET-OMat) chose its cut and starting positions, from which r²SCAN relaxed it, with its middle held. A reconstruction may have been missed.", "The remaining notes are on the crystal's structure and ground state.", "In a wide-gap oxide of Ti, V, Nb, Ta, Mo or W, the gap in r²SCAN is typically 0 to 15% below the measured edge of absorption, by our tests."], "structure": {"cell": {"a": 16.503, "b": 5.186, "c": 8.154, "beta": 116.66}, "sites": [["Sr", "4e", 0, 0.6839, 0.25], ["Ti", "4c", 0.25, 0.25, 0], ["P", "8f", 0.1422, 0.2375, 0.256], ["O", "8f", 0.0483, 0.2825, 0.1036], ["O", "8f", 0.1455, 0.0227, 0.8525], ["O", "8f", 0.1653, 0.4591, 0.3986], ["O", "8f", 0.2164, 0.2307, 0.1917]], "relaxed_in": "r²SCAN", "starting_structure": "a measured one from the Crystallography Open Database", "slab": {"atoms": 144, "thickness_A": 17.1, "surface_cell": {"a": 9.66, "b": 11.34, "gamma": 84.7}}}, "values": {"surface_energy_J_per_m2": 0.68, "ionisation_energy_eV": 8.2, "electron_affinity_eV": 4.98, "ionisation_energy_hse06_eV": 9.07, "electron_affinity_hse06_eV": 4.53, "gap_at_face_eV": 2.52, "filled_surface_states_above_valence_top_eV": 0.7, "tensile_surface_stress_averaged_over_directions_N_per_m": 1.0, "outer_atoms_move_out_from_slab_middle_A": {"O": -0.17}}, "ground_state": {"method": "r²SCAN", "program": "dft", "energy_above_hull_meV_per_atom": 0, "magnetic_order": "none"}, "run_times": {"this_property": ["The learned potential PET-OMat, first guess at the structure, which DFT may not use (24 atoms): 12 s on 4 vCPUs (AMD EPYC).", "The learned potential PET-OMat, screening and relaxations of candidate slabs, 3 runs (at most 128 atoms): from 3.1 min (1 face) to 16 min (15 faces) on 16 vCPUs, summing to 25 min.", "r²SCAN relaxation in a fixed cell (96 atoms, 4 k-points, cell with vacuum, 8 steps): 6 s on one H100 GPU.", "r²SCAN relaxation in a fixed cell, 7 runs (cell with vacuum): from 32 s (48 atoms, 8 k-points, 7 steps) to 2.9 min (144 atoms, 4 k-points, 9 steps) on 16 vCPUs (AMD EPYC), summing to 11 min.", "r²SCAN single point, 15 runs: from 10 s (48 atoms, 24 k-points) to 1.9 min (144 atoms, 8 k-points, cell with vacuum) on 16 vCPUs (AMD EPYC), summing to 12 min.", "r²SCAN single point, 2 runs (24 atoms): 9 s (48 k-points) and 15 s (54 k-points) on 4 vCPUs (AMD EPYC).", "r²SCAN single point with band energies, 4 runs (cell with vacuum): from 63 s (72 atoms, 12 k-points, bands at 29 k-points) to 4.3 min (144 atoms, 8 k-points, bands at 18 k-points) on 16 vCPUs (AMD EPYC), summing to 11 min.", "r²SCAN single point with band energies, 2 runs (24 atoms, bands at 1 k-point): 10 s (16 k-points) and 14 s (36 k-points) on 4 vCPUs (AMD EPYC).", "HSE06 single point (24 atoms, 16 k-points): 13 s on 16 vCPUs (AMD EPYC).", "HSE06 single point, 3 runs (96 atoms, cell with vacuum): from 18 min (3 k-points) to 2.0 h (4 k-points) on 32 vCPUs (AMD EPYC), summing to 2.9 h.", "HSE06 single point (48 atoms, 6 k-points, cell with vacuum): 12 min on 16 vCPUs (AMD EPYC).", "Together these used 112 vCPU-hours and 6 s of an H100.", "These runs were for 4 cuts of its faces together."]}}